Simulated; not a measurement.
{"formula": "LuFeTeO6", "space_group": "P-31c", "property": "refractive index and optical absorption", "method": {"name": "r²SCAN+U by independent particles, moved to HSE06's gap, without excitons, local fields, phonons or spin–orbit coupling", "program": "dft", "known_error": "We have no test on magnets, and in our tests on 54 other crystals with direct gaps over 1.2 eV, it missed the refractive index measured below the gap by 3% on average."}, "notes": ["In a magnet one shift for all transitions is crude, and those within an ion's own shell, which colour many such crystals, are missing. If p, d or f levels of Te form a band edge, spin–orbit coupling mixes them, which can brighten a weak or forbidden transition, though not one that parity forbids.", "r²SCAN puts lutetium's filled 4f level too high, so it may form the valence top here or mix into it, where a real crystal's doesn't.", "The onsets share the error of HSE06's gap. In our tests on 44 magnetic insulators of 3d metals, HSE06 missed the measured gap, mostly an edge of absorption, by 0.7 eV on average, and was usually too wide.", "The remaining notes are on the crystal's structure and ground state.", "In our tests on oxides, the gap in r²SCAN with a U missed measured ones by 0.5 eV on average, and was about as often too wide as too narrow.", "r²SCAN+U can choose the wrong magnetic order, or give one to a crystal that really has none."], "caution": "Some of these results are doubtful; see the notes after them.", "structure": {"cell": {"a": 5.145, "c": 9.493}, "sites": [["Lu", "2b", 0, 0, 0], ["Fe", "2c", "1/3", "2/3", 0.25], ["Te", "2d", "2/3", "1/3", 0.25], ["O", "12i", 0.0146, 0.364, 0.6373]], "relaxed_in": "r²SCAN+U (U = 2.5 eV on Fe)", "starting_structure": "a guess, made by putting other elements into another crystal's structure, and relaxing or resizing it with learned potentials"}, "values": {"refractive_index_at_long_wavelengths": 1.97, "electronic_permittivity": 3.9, "refractive_index_at_589_nm": 2.02, "refractive_index_at_589_nm_by_polarisation": {"across c": 2.05, "along c": 1.96}, "birefringence_at_long_wavelengths": 0.085, "birefringence_at_589_nm": 0.095, "abbe_number": 29, "onset_of_direct_absorption_at_1_per_μm_eV": 3.94, "onset_above_band_gap_eV": 0.05, "onset_of_direct_absorption_at_10_per_μm_eV": 4.52, "direct_absorption_at_589_nm_per_μm": 0, "efficiency_of_an_ideal_solar_cell_0.5_μm_thick_by_direct_absorption_percent": 0.1}, "ground_state": {"method": "r²SCAN+U", "program": "dft", "energy_above_hull_meV_per_atom": 4, "magnetic_order": "antiferromagnetic"}, "notes_on_the_results": {"notes": ["Every transition is moved up by 1.08 eV, which makes the least direct gap 3.94 eV, as in HSE06. The band gap in HSE06 is 3.89 eV, and without phonons nothing is absorbed between the two.", "The transition across r²SCAN+U's least direct gap is forbidden or nearly so: its Kane energy 2|p|²/m is under 0.01 eV. The first transition at that point whose mean Kane energy is 1 eV or more lies 2.41 eV higher.", "The polarisations' onsets lie close together: their spread, from where one reaches 1 per μm to where all do, is 0.02 eV.", "Up to 11 eV, the mean ε₂, smoothed by 0.1 eV, has peaks of 1.9 at 5.1 eV, 3.0 at 6.4 eV, 2.6 at 7.5 eV and 4.2 at 9.5 eV.", "The order of its spins splits polarisations that the given structure makes alike, so the spread of the onsets is unsure, and the birefringence may owe something to that order."]}, "run_times": {"this_property": ["HSE06 single point with band energies (36 atoms, 16 k-points, bands at 7 k-points, spin-polarised): 2.1 min on 32 vCPUs (Intel Xeon).", "r²SCAN+U single point with independent-particle optics (36 atoms, 128 k-points, 324 bands, k·p interpolation between the k-points, spin-polarised): 2.0 min on 16 vCPUs (AMD EPYC).", "r²SCAN+U single point with independent-particle optics (36 atoms, 128 k-points, 1 k-point for the optics, 94 empty bands, spin-polarised): 1.8 min on 16 vCPUs (Intel Xeon).", "Together these used 2.2 vCPU-hours."]}}